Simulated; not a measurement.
{"formula": "RbK2AgBr5", "space_group": "Cmc2_1", "property": "electric field gradients and quadrupole couplings", "method": {"name": "r²SCAN+rVV10", "program": "dft", "known_error": "In our tests on 74 crystals, none a known magnet or with a U, 83 quadrupole couplings lay typically 10% from the measured ones, but small ones can be far off, and in four salts with nearly degenerate d orbitals Fe's Mössbauer splittings were mostly 1.6 to 3 times too large."}, "notes": ["The gradients are for atoms at rest. Vzz is the tensor's principal value of largest size. A coupling is the size of eQVzz/h, for the isotope's tabulated quadrupole moment Q (Stone, IAEA, INDC(NDS)-0833, 2021). A site's number counts its element's sites in the structure's order.", "The gradients are those of the magnetic state, whose order, uneven filling of the orbitals or slight distortion can give a site a gradient or an asymmetry that the structure's symmetry forbids. Where it makes a site's atoms differ, the largest is given. An NQR line leaves out the hyperfine field of that order, which would split it.", "The remaining notes are on the crystal's structure and ground state.", "A non-collinear magnetic order, of which none was calculated, may be lower.", "r²SCAN+rVV10 can choose the wrong magnetic order, or give one to a crystal that really has none."], "caution": "Some of these results are doubtful; see the notes after them.", "values": {"sites": {"Rb": {"Vzz_1e21_V_per_m2": -2.49, "asymmetry": 0.54, "isotope": "87Rb", "quadrupole_coupling_size_MHz": 8.04, "highest_NQR_line_MHz": 4.21}, "K1": {"Vzz_1e21_V_per_m2": -0.85, "asymmetry": 0.93, "isotope": "39K", "quadrupole_coupling_size_MHz": 1.24, "highest_NQR_line_MHz": 0.701}, "K2": {"Vzz_1e21_V_per_m2": 1.53, "asymmetry": 0.87, "isotope": "39K", "quadrupole_coupling_size_MHz": 2.23, "highest_NQR_line_MHz": 1.25}, "Ag": {"Vzz_1e21_V_per_m2": 10.5, "asymmetry": 0.39}, "Br1": {"Vzz_1e21_V_per_m2": 20.7, "asymmetry": 0.84, "Vzz_axis": "along a", "isotope": "79Br", "quadrupole_coupling_size_MHz": 154, "highest_NQR_line_MHz": 85.8}, "Br2": {"Vzz_1e21_V_per_m2": 2.33, "asymmetry": 0.83, "Vzz_axis": "at 55° to its shortest bond (to K)", "isotope": "79Br", "quadrupole_coupling_size_MHz": 17.4, "highest_NQR_line_MHz": 9.64}, "Br3": {"Vzz_1e21_V_per_m2": 35.6, "asymmetry": 0.06, "Vzz_axis": "towards a neighbouring Ag", "isotope": "79Br", "quadrupole_coupling_size_MHz": 266, "highest_NQR_line_MHz": 133}, "Br4": {"Vzz_1e21_V_per_m2": 24.6, "asymmetry": 0.07, "Vzz_axis": "towards a neighbouring Ag", "isotope": "79Br", "quadrupole_coupling_size_MHz": 183, "highest_NQR_line_MHz": 91.8}, "Br5": {"Vzz_1e21_V_per_m2": 27.8, "asymmetry": 0.15, "Vzz_axis": "towards a neighbouring Ag", "isotope": "79Br", "quadrupole_coupling_size_MHz": 208, "highest_NQR_line_MHz": 104}}}, "structure": {"cell": {"a": 4.593, "b": 19.563, "c": 13.176}, "sites": [["Rb", "4a", 0, 0.2192, 0], ["K", "4a", 0, 0.0978, 0.3258], ["K", "4a", 0, 0.1302, 0.714], ["Ag", "4a", 0, 0.477, 0.5733], ["Br", "4a", 0, 0.0477, 0.9688], ["Br", "4a", 0, 0.2687, 0.3103], ["Br", "4a", 0, 0.354, 0.6513], ["Br", "4a", 0, 0.3915, 0.0167], ["Br", "4a", 0, 0.4816, 0.2633]], "relaxed_in": "r²SCAN+rVV10", "starting_structure": "a calculated one from the Alexandria database"}, "ground_state": {"method": "r²SCAN+rVV10", "program": "dft", "energy_above_hull_meV_per_atom": 67, "magnetic_order": "antiferromagnetic"}, "notes_on_the_results": {"notes": ["By Löwdin's projections, Br3's p orbital along the axis of Vzz holds 1.64 electrons, and the two across it 1.95 each on average; Br4's p orbital along the axis of Vzz holds 1.74 electrons, and the two across it 1.94 each on average; Br5's p orbital along the axis of Vzz holds 1.71 electrons, and the two across it 1.94 each on average. These counts move charge from anions to cations, so they compare only between sites with like neighbours, and to about 0.03 electron. In our tests such counts followed large changes of a gradient, but not always those of about 10%.", "Where the asymmetry is near 1, Vzz's sign and axis say little.", "The remaining notes are on the crystal's structure and ground state.", "In r²SCAN+rVV10, a gap as narrow as this crystal's is often half the real one, or less."]}, "run_times": {"this_property": ["r²SCAN+rVV10 single point with electric field gradients (36 atoms, 96 k-points, spin-polarised): 7.5 min on 16 vCPUs (Intel Xeon).", "r²SCAN+rVV10 single point (36 atoms, 96 k-points, spin-polarised): 12 min on 16 vCPUs (Intel Xeon).", "Together these used 5.1 vCPU-hours."]}}